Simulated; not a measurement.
{"formula": "Al2TiO5", "space_group": "Cmcm", "property": "core-level binding energy in X-ray photoemission", "of": {"line": "O 1s"}, "method": {"name": "HSE06 without the valence electrons' spin–orbit coupling, with a core electron taken out of one atom in a supercell of 80 atoms, and the valence electrons relaxed (ΔSCF)", "program": "dft", "known_error": "In our tests without moments, this calculation in HSE06 missed 25 measured lines of B to Ti by 0.45 eV on average, mostly on the low side."}, "notes": ["The hole leaves the supercell charged. The DFT code adds 0.57 eV for its periodic images, with the electrons' permittivity of 3.7 to 4.1 that it gives in r²SCAN.", "Counted from the valence band's top, an energy tells as much of that top as of the atom's charge, and a spectrum that is counted from the Fermi level would lie higher.", "The sites of O are numbered as the structure lists them, and a value without a site is the mean over its atoms.", "The energies are the calculation's own, with no measured line to set their scale. In the supercell, the DFT code's search for a lower state of the electrons was off. Satellites, vibrations and surfaces are left out.", "The remaining notes are on the crystal's structure and ground state.", "In a wide-gap oxide of Ti, V, Nb, Ta, Mo or W, the gap in r²SCAN is typically 0 to 15% below the measured edge of absorption, by our tests."], "structure": {"cell": {"a": 3.592, "b": 9.347, "c": 9.671}, "sites": [["Al", "8f", 0, 0.1405, 0.0557], ["Ti", "4c", 0, 0.8159, 0.25], ["O", "4c", 0, 0.2359, 0.25], ["O", "8f", 0, 0.0445, 0.617], ["O", "8f", 0, 0.3125, 0.5665]], "relaxed_in": "r²SCAN", "starting_structure": "a calculated one from the Materials Project"}, "values": {"binding_energy_from_the_valence_band_top_eV": 526.94, "binding_energy_from_the_valence_band_top_by_site_eV": {"O1": 527.39, "O2": 526.75, "O3": 526.91}, "counted_from": "the valence band's top"}, "ground_state": {"method": "r²SCAN", "program": "dft", "energy_above_hull_meV_per_atom": 23, "magnetic_order": "none"}, "notes_on_the_results": {"notes": ["The same calculation in plain r²SCAN gives a mean of 528.34 eV. Part of that difference is the core's own, and alike in all of the element's crystals."]}, "run_times": {"this_property": ["HSE06 single point (16 atoms, 30 k-points): 11 s on 16 vCPUs (AMD EPYC).", "r²SCAN DFPT permittivity and Born charges with their ground state (16 atoms, 80 k-points, further k-points of its own for the field's response): 9 s on 16 vCPUs (AMD EPYC).", "pydefect, image-charge correction: 1 s on 4 vCPUs (Intel Xeon).", "HSE06 ΔSCF core-level binding energy from a ground state and a spin-polarised core-hole run, 3 runs (80 atoms, 6 k-points): 19 to 25 min each on 16 vCPUs (AMD EPYC), summing to 68 min.", "r²SCAN single point (16 atoms, 30 k-points): 9 s on 4 vCPUs (AMD EPYC).", "r²SCAN ΔSCF core-level binding energy from a ground state and a spin-polarised core-hole run, 3 runs (80 atoms, 6 k-points): 75 to 95 s each on 16 vCPUs (AMD EPYC), summing to 4.1 min.", "Together these used 19 vCPU-hours."]}}